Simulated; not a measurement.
{"formula": "CdAsP", "space_group": "I2_12_12_1", "property": "lattice thermal conductivity", "of": {"temperature_K": 300}, "method": {"name": "the phonons' Boltzmann equation with three-phonon, four-phonon and isotope scattering, and wave-like tunnelling between branches, on forces from r²SCAN", "program": "The DFT code, phono3py 4.13 and FourPhonon 1.3, with our own scripts for the force constants", "known_error": "In our test of r²SCAN near 300 K on 44 crystals that are bonded in three dimensions, it lay typically 13% above single crystals' measured values and 50% above polycrystals', and one in ten was off by a factor of 2."}, "notes": ["As and P are ordered here on sites with like surroundings, over which a real sample may mix them at random. The conductivity is the ordered model's. Scattering by disorder is left out, so the disordered alloy's may be several times lower, above all where it mixes unlike masses.", "The conductivity is a mean over directions, for the perfect lattice as it is at 0 K, whether or not that survives to this temperature.", "The force constants were fitted to the forces in 244 randomly displaced supercells, with Born charges found by perturbation theory with r²SCAN.", "The strongest bonds set the cubic forces' share, which says little of a loosely held atom.", "The carriers' medians are weighted by the heat that each mode carries, and that of the free path needn't be the product of the other two. These medians follow whichever modes still carry the heat, so more scattering can raise them.", "Branches are counted from the lowest at each wavevector.", "The phonons' mesh has 1,890 wavevectors, and a listed mode's share of the heat is that of all its equivalent wavevectors together. The modes nearest Γ also stand for the longer waves that the mesh misses, so their shares, and those of the lowest frequencies, depend on the mesh.", "Tunnelling between branches is in the conductivity, and is left out of the shares of the heat and of the medians.", "The grains' walls are taken to scatter every phonon. The values by axis within one grain have the bulk crystal's tunnelling.", "Wavevectors q are in the reciprocal axes of the conventional cell."], "structure": {"cell": {"a": 4.594, "b": 7.627, "c": 8.175}, "sites": [["Cd", "4a", 0.1351, 0, 0.25], ["As", "4b", 0.25, 0.5579, 0], ["P", "4c", 0, 0.25, 0.6711]], "relaxed_in": "r²SCAN", "starting_structure": "a calculated one from the Materials Project"}, "values": {"conductivity_W_per_m_K": 4.2, "conductivity_by_axis_W_per_m_K": {"a": 5.6, "b": 3.3, "c": 3.8}, "isotopically_pure_conductivity_W_per_m_K": 4.3, "conductivity_in_100_nm_grains_W_per_m_K": 2.4, "conductivity_by_axis_within_one_100_nm_grain_W_per_m_K": {"a": 3.5, "b": 1.6, "c": 2.0}, "frequency_below_which_heat_is_carried_in_100_nm_grains_cm-1": {"50%": 51, "90%": 108}, "percent_of_heat_by_the_lowest_three_branches_in_100_nm_grains": 62, "lattice_thermal_diffusivity_mm2_per_s": 2.6, "isochoric_heat_capacity_MJ_per_m3_K": 1.6, "heat_carriers": {"median_free_path_nm": 72, "median_speed_km_per_s": 2.0, "median_lifetime_ps": 34, "percent_of_heat_capacity_that_carries_half_the_heat": 0.64}, "frequency_below_which_heat_is_carried_cm-1": {"50%": 30, "90%": 95}, "percent_of_heat_by_frequency_cm-1": {"0 to 20": 25, "20 to 40": 36, "40 to 60": 12, "60 to 80": 9, "80 to 100": 8, "100 to 120": 5, "over 120": 3}, "percent_of_heat_by_branch": {"1": 36, "2": 21, "3": 21, "4": 4, "5": 6, "6": 3, "7 to 18": 9}, "modes_that_carry_the_most_heat": [{"branch": 1, "at": "q = (1/15, 1/9, 0)", "equivalent_wavevectors": 4, "frequency_cm-1": 13, "speed_km_per_s": 2.0, "lifetime_ps": 410, "percent_of_heat": 3.5}, {"branch": 1, "at": "q = (1/15, 0, 1/7)", "equivalent_wavevectors": 4, "frequency_cm-1": 14, "speed_km_per_s": 1.8, "lifetime_ps": 410, "percent_of_heat": 3.3}, {"branch": 3, "at": "q = (0, 1/9, 0)", "equivalent_wavevectors": 2, "frequency_cm-1": 16, "speed_km_per_s": 3.2, "lifetime_ps": 250, "percent_of_heat": 3.2}, {"branch": 1, "at": "q = (0, 1/9, 1/7)", "equivalent_wavevectors": 4, "frequency_cm-1": 11, "speed_km_per_s": 1.8, "lifetime_ps": 300, "percent_of_heat": 2.3}, {"branch": 3, "at": "q = (1/15, 0, 0)", "equivalent_wavevectors": 2, "frequency_cm-1": 21, "speed_km_per_s": 4.3, "lifetime_ps": 92, "percent_of_heat": 2.1}, {"branch": 2, "at": "q = (1/15, 1/9, 1/7)", "equivalent_wavevectors": 8, "frequency_cm-1": 21, "speed_km_per_s": 2.2, "lifetime_ps": 98, "percent_of_heat": 2.1}, {"branch": 2, "at": "q = (0, 1/9, 0)", "equivalent_wavevectors": 2, "frequency_cm-1": 13, "speed_km_per_s": 2.5, "lifetime_ps": 240, "percent_of_heat": 1.9}, {"branch": 3, "at": "q = (0, 0, 1/7)", "equivalent_wavevectors": 2, "frequency_cm-1": 21, "speed_km_per_s": 3.5, "lifetime_ps": 100, "percent_of_heat": 1.9}], "heat_capacity_weighted_anharmonic_linewidth_percent_of_frequency": 1.6, "cubic_forces_at_classical_thermal_displacements_percent_of_harmonic": 17, "four_phonon_percent_of_heat_carrying_phonons_scattering": 8, "tunnelling_percent_of_conductivity": 2}, "ground_state": {"method": "r²SCAN", "program": "dft", "energy_above_hull_meV_per_atom": 30, "magnetic_order": "none"}, "notes_on_the_results": {"notes": ["The conductivity would be 9% higher without four-phonon scattering, and unchanged in the relaxation-time approximation.", "Our own correction for the longest sound waves, which phono3py's mesh samples poorly, gives 13% of the conductivity.", "Tunnelling isn't calculated again for the mean values without four-phonon scattering, with one isotope of each element and in grains, but is held at 0.08 W/(m K).", "By the fitted force constants, the lowest optical mode at Γ is 58 cm⁻¹, with 72% of its kinetic energy on Cd, 16% on As and 12% on P; and the lowest mode of the waves that double the cell, at the zone-boundary point q = (0, 0, 1), is 30 cm⁻¹, with 89% of its kinetic energy on Cd. Under 40 cm⁻¹ the fit can be off by tens of cm⁻¹, and can hide a weak instability.", "A separate calculation of its harmonic spectrum, by frozen waves, found no imaginary mode at its own wavevectors.", "The remaining notes are on the crystal's structure and ground state.", "At its size, the gap in r²SCAN is typically 20 to 40% too narrow, by our tests, and can be under half the real one."]}, "run_times": {"this_property": ["Drawing of randomly displaced supercells: 1 s on 4 vCPUs (AMD EPYC).", "r²SCAN single point, 246 runs: from 10 s (18 atoms, 12 k-points) to 51 s (30 atoms, 12 k-points) on 4 vCPUs (AMD EPYC), summing to 1.8 h.", "r²SCAN single point, 2 runs (30 atoms, 3×3×3 k-mesh): 24 to 28 s each on 16 vCPUs (AMD EPYC).", "r²SCAN DFPT permittivity and Born charges with their ground state (6 atoms, 160 k-points, 640-point k-mesh for the density and further k-points of its own for the field's response): 38 s on 16 vCPUs (AMD EPYC).", "phono3py and FourPhonon, phonon Boltzmann transport with three-phonon scattering and randomly sampled four-phonon processes, after a fit of force constants to given forces (6 atoms, 1,890 three-phonon q-points): 3.7 min on 16 vCPUs (Intel Xeon).", "Together these used 8.7 vCPU-hours."]}}